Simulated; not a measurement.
{"formula": "Li4PtSiO6", "space_group": "C2", "property": "relaxed structure and formation energy", "method": {"name": "r²SCAN", "program": "dft", "known_error": "On oxides and halides in our tests, it missed measured formation enthalpies by 0.07 eV per atom and volumes by 1% on average. Its competing phases and elements may have used any of our builds. Put on one zero, their energies agreed within 0.13 meV per atom in nine of ten, but about one magnetic run in fifty ended in another state."}, "notes": ["A learned potential took the relaxation's first steps, and DFT finished it. No distortion of lower symmetry was looked for, except any that an order of spins or orbitals brings, so the crystal may be unstable against one.", "The values with spin–orbit coupling rest on a further run, with no atom moved. All the others leave it out.", "The hull is built from a list of measured and predicted phases of these elements, in the same method. Most of those were relaxed by a learned potential and then loosely by DFT, which in a few left the potential's cell as it was.", "In our tests the cohesive energies of 22 transition metals missed by 0.4 eV per atom on average, and a compound carries its elements' errors in proportion.", "A label such as Li1 counts that element's sites, in the structure's order.", "The formation energy is relative to bcc Li, fcc Pt, diamond Si and O₂ molecules.", "Our list of phases has no other structure of this formula, so none was compared.", "In our tests on compounds of Rh, Ir, Pd, Pt or Au with oxygen or a halogen, the gap in r²SCAN was typically 30 to 50% narrower than HSE06's, which may itself be too wide."], "values": {"formation_energy_eV_per_atom": -2.076, "energy_above_hull_meV_per_atom": 38, "cohesive_energy_eV_per_atom": 4.88, "band_gap_eV": 2.99, "gap_is_direct": false, "least_direct_gap_eV": 3.18, "density_g_per_cm3": 5.7, "volume_Å3_per_atom": 8.42, "magnetic_order": "none", "formation_energy_with_spin_orbit_eV_per_atom": -2.083, "band_gap_with_spin_orbit_eV": 2.96, "least_direct_gap_with_spin_orbit_eV": 3.08, "dimensions_of_bonding": 3, "is_polar": true, "nearest_neighbours_Å": {"Si–O": 1.8, "Pt–O": 2.01, "Li–O": 2.02}, "neighbours": {"Li1 and Li2": "6 O at 2.04 to 2.28 Å [LiO₆ octahedron, uneven bonds, angles 77 to 104°]", "Li3": "6 O (2 at 2.02, 2 at 2.04 and 2 at 2.30 Å) [LiO₆ octahedron, uneven bonds, angles 78 to 99°]", "Li4": "6 O (2 at 2.05 and 4 at 2.07 Å) [LiO₆ octahedron, angles 77 to 97°]", "Pt": "6 O (2 at 2.01 and 4 at 2.02 Å) [PtO₆ octahedron, angles 77 to 96°]", "Si": "6 O (2 at 1.80 and 4 at 1.81 Å) [SiO₆ octahedron]", "O1, O2 and O3": "1 Si at 1.80 to 1.81 Å, 1 Pt at 2.01 to 2.02 Å and 4 Li at 2.02 to 2.30 Å"}, "shortest_distances_of_other_pairs_Å": {"Li–Li": 2.81, "Li–Si": 2.86, "Li–Pt": 2.87, "Pt–Si": 2.87}, "lowest_mixture_of_other_formulas": [{"formula": "Li2PtO3", "space_group": "C2", "share_of_atoms": 0.5, "formation_energy_eV_per_atom": -1.495, "structure_is_from": "the Materials Project"}, {"formula": "Li2SiO3", "space_group": "Cmc2_1", "share_of_atoms": 0.5, "formation_energy_eV_per_atom": -2.734, "structure_is_from": "the Materials Project"}], "energy_above_that_mixture_meV_per_atom": 38}, "structure": {"cell": {"a": 4.978, "b": 8.637, "c": 4.99, "beta": 109.63}, "sites": [["Li", "2a", 0, 0, 0], ["Li", "2a", 0, 0.3257, 0], ["Li", "2a", 0, 0.6707, 0], ["Li", "2b", 0, 0.1642, 0.5], ["Pt", "2b", 0, 0.4979, 0.5], ["Si", "2b", 0, 0.8316, 0.5], ["O", "4c", 0.2173, 0.6808, 0.7226], ["O", "4c", 0.224, 0.8344, 0.2831], ["O", "4c", 0.2283, 0.9778, 0.7221]], "relaxed_in": "r²SCAN", "before_relaxation": {"source": "a calculated one from the Open Quantum Materials Database", "space_group": "C2", "cell": {"a": 4.995, "b": 8.655, "c": 4.99, "beta": 109.82}, "sites": [["Li", "2a", 0, 0, 0], ["Li", "2a", 0, 0.323, 0], ["Li", "2a", 0, 0.6634, 0], ["Li", "2b", 0, 0.1618, 0.5], ["Pt", "2b", 0, 0.4953, 0.5], ["Si", "2b", 0, 0.8289, 0.5], ["O", "4c", 0.2201, 0.6784, 0.7256], ["O", "4c", 0.2224, 0.8308, 0.2806], ["O", "4c", 0.2287, 0.9758, 0.7251]]}}, "notes_on_the_results": {"notes": ["Through their 6 O, Li1 to Li3 each share edges with 8 Li, 2 Pt and 2 Si, and corners with 2 Li (Li–O–Li 166 to 168°), 2 Pt and 2 Si. Through its 6 O, Li4 shares edges with 6 Li, 3 Pt and 3 Si, and corners with 6 Li (Li–O–Li 166 to 168°). Through its 6 O, Pt shares edges with 9 Li and 3 Si, and corners with 6 Li. Through its 6 O, Si shares edges with 9 Li and 3 Pt, and corners with 6 Li.", "No moments survive from a start with parallel spins.", "The band gap is indirect, from the zone-boundary point k = (0, 1, 0) to the zone-boundary point k = (0, 1, 0.5). The least direct gap lies at the zone-boundary point k = (0, 1, 0.5). Here k is in the reciprocal axes of the conventional cell."]}, "run_times": {"relaxation_and_ground_state": ["The learned potential PET-MAD, first guess at the structure, which DFT may not use (12 atoms): 10 s on 4 vCPUs (AMD EPYC).", "r²SCAN single point, 3 runs (12 atoms): from 7 s (4×4×4 k-mesh) to 35 s (448 k-points) on 4 vCPUs (Intel Xeon), summing to 74 s.", "r²SCAN relaxation (12 atoms, 100 k-points, 6 steps): 17 s on 4 vCPUs (Intel Xeon).", "r²SCAN single point with band energies (12 atoms, 100 k-points, bands at 194 k-points): 9 s on 16 vCPUs (Intel Xeon).", "r²SCAN single point with band energies, 2 runs (12 atoms, 100 k-points): 16 s (bands at 60 k-points) and 18 s (bands at 45 k-points) on 4 vCPUs (Intel Xeon).", "r²SCAN+SOC single point with band energies (12 atoms, 4×4×4 k-mesh, bands at 12 k-points): 8 s on 16 vCPUs (Intel Xeon).", "Together these used 14 vCPU-minutes."]}}